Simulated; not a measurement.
{"formula": "TlIrP2S7", "space_group": "C2", "property": "relaxed structure and formation energy", "method": {"name": "r²SCAN", "program": "our DFT code", "known_error": "On compounds other than oxides and halides in our tests, it missed measured formation enthalpies by 0.06 eV per atom and volumes by 1.6% on average. Its competing phases and elements may have used any of our builds. Put on one zero, their energies agreed within 0.13 meV per atom in nine of ten, but about one magnetic run in fifty ended in another state."}, "notes": ["The values with spin–orbit coupling rest on a further run, with no atom moved. All the others leave it out. In our tests on six compounds, our DFT code and VASP differed by 0.01 eV per atom on average in the coupling's effect on the formation energy.", "The hull is built from a list of measured and predicted phases of these elements, in the same method. Most of those were relaxed by a learned potential and then loosely by DFT, which in a few left the potential's cell as it was.", "In our tests the cohesive energies of 22 transition metals missed by 0.4 eV per atom on average, and a compound carries its elements' errors in proportion.", "Without spin–orbit coupling, which lowers free atoms of Tl, Pb, Bi and Po, the cohesive energy is too high.", "A label such as S1 counts that element's sites, in the structure's order.", "Our list of phases has no other structure of this formula, so none was compared.", "The gap in r²SCAN is typically 20 to 30% too narrow, by our tests.", "With spin–orbit coupling a gap in r²SCAN is usually too narrow, so it needn't be nearer the real one than the gap without."], "values": {"formation_energy_eV_per_atom": -0.387, "energy_above_hull_meV_per_atom": 46, "cohesive_energy_eV_per_atom": 3.72, "band_gap_eV": 1.77, "gap_is_direct": false, "least_direct_gap_eV": 1.92, "density_g_per_cm3": 4.33, "volume_Å3_per_atom": 23.81, "magnetic_order": "none", "formation_energy_with_spin_orbit_eV_per_atom": -0.371, "band_gap_with_spin_orbit_eV": 1.58, "least_direct_gap_with_spin_orbit_eV": 1.84, "dimensions_of_bonding": 3, "is_polar": true, "nearest_neighbours_Å": {"P–S": 2.01, "Ir–S": 2.39, "Tl–S": 3.35}, "neighbours": {"Tl": "10 S at 3.35 to 4.02 Å [2 more S at 4.27 Å]", "Ir": "6 S (4 at 2.39 and 2 at 2.40 Å) [IrS₆ octahedron, angles 82 to 100°]", "P": "4 S (1 at 2.01, 2 at 2.04 and 1 at 2.14 Å)", "S1": "2 P at 2.14 Å (112° apart) and 2 Tl at 3.43 Å", "S2 and S4": "1 P at 2.01 to 2.04 Å, 1 Ir at 2.39 Å (P–S–Ir 89 to 114°) and 1 Tl at 3.35 to 3.43 Å", "S3": "1 P at 2.04 Å, 1 Ir at 2.40 Å (P–S–Ir 89°) and 2 Tl at 3.62 and 4.02 Å"}, "shortest_distances_of_other_pairs_Å": {"Tl–P": 4.15}, "lowest_mixture_of_other_formulas": [{"formula": "Tl2P2S6", "space_group": "Immm", "share_of_atoms": 0.455, "formation_energy_eV_per_atom": -0.421, "structure_is_from": "the Materials Project"}, {"formula": "IrPS", "space_group": "Pca2_1", "share_of_atoms": 0.273, "formation_energy_eV_per_atom": -0.886, "structure_is_by_analogy": true}, {"formula": "S", "share_of_atoms": 0.273}], "energy_above_that_mixture_meV_per_atom": 46}, "structure": {"cell": {"a": 8.72, "b": 9.6, "c": 6.3, "beta": 96.8}, "sites": [["Tl", "2a", 0, 0, 0], ["Ir", "2b", 0, 0.6033, 0.5], ["P", "4c", 0.2032, 0.2649, 0.5784], ["S", "2b", 0, 0.1406, 0.5], ["S", "4c", 0.1523, 0.4426, 0.725], ["S", "4c", 0.1657, 0.6315, 0.225], ["S", "4c", 0.1687, 0.7758, 0.6726]], "relaxed_in": "r²SCAN", "before_relaxation": {"source": "a calculated one from the Open Quantum Materials Database", "space_group": "C2", "cell": {"a": 8.775, "b": 9.608, "c": 6.329, "beta": 97.83}, "sites": [["Tl", "2a", 0, 0, 0], ["Ir", "2b", 0, 0.5895, 0.5], ["P", "4c", 0.2053, 0.2517, 0.5784], ["S", "2b", 0, 0.1276, 0.5], ["S", "4c", 0.1561, 0.4299, 0.7259], ["S", "4c", 0.162, 0.6171, 0.2254], ["S", "4c", 0.17, 0.7623, 0.6737]]}}, "notes_on_the_results": {"notes": ["DFT reaches this structure both by itself and after a learned potential has taken the relaxation's first steps. No distortion of lower symmetry was looked for, except any that an order of spins or orbitals brings, so the crystal may be unstable against one.", "Through its 10 S, Tl shares edges with 2 Ir and 4 P, and corners with 6 Tl, 4 Ir and 4 P. Through its 6 S, Ir shares edges with 2 Tl and 2 P, and corners with 4 Tl and 2 P. Through its 4 S, P shares edges with 2 Tl and 1 Ir, and corners with 2 Tl, 1 Ir and 1 P (P–S–P 112°).", "The formation energy is relative to hcp Tl, fcc Ir, black P (measured enthalpies usually start from red P or else from white P, which lies higher) and orthorhombic S₈.", "No moments survive from a start with parallel spins.", "The band gap is indirect, from a point near k = (0.38, 0, 0.09) to a point near k = (0.9, 0, −0.39). The least direct gap lies at the zone-boundary point k = (0.5, 0.5, −0.5). Here k is in the reciprocal axes of the conventional cell."]}, "run_times": {"relaxation_and_ground_state": ["The learned potential PET-MAD, first guess at the structure, which DFT may not use (11 atoms): 15 s on 4 vCPUs (AMD EPYC).", "Our DFT code, r²SCAN single point, 3 runs (11 atoms): from 15 s (24 k-points) to 27 s (36 k-points, spin-polarised) on 4 vCPUs (Intel Xeon), summing to 69 s.", "Our DFT code, r²SCAN relaxation, 3 runs (11 atoms): from 21 s (24 k-points, 4 steps) to 38 s (36 k-points, 10 steps) on 4 vCPUs (Intel Xeon), summing to 89 s.", "Our DFT code, r²SCAN relaxation (11 atoms, 150 k-points, 2 steps): 17 s on 16 vCPUs (Intel Xeon).", "Our DFT code, r²SCAN single point with band energies (11 atoms, 36 k-points, bands at 101 k-points): 16 s on 16 vCPUs (Intel Xeon).", "Our DFT code, r²SCAN single point with band energies, 3 runs (11 atoms, 36 k-points): from 18 s (bands at 10 k-points) to 28 s (bands at 49 k-points) on 4 vCPUs (Intel Xeon), summing to 66 s.", "Our DFT code, r²SCAN+SOC single point with band energies, 2 runs (11 atoms, 24 k-points): 11 s (bands at 13 k-points) and 11 s (with a search for the band edges over many further k-points) on 16 vCPUs (Intel Xeon).", "Together these used 31 vCPU-minutes."]}}